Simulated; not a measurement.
{"formula": "SrZrTaIr2", "space_group": "I-4m2", "property": "plasma frequency and Fermi velocity", "method": {"name": "r²SCAN", "program": "The DFT code and BoltzTraP2 26.3.1", "known_error": "In our tests on 28 metals, its plasma frequencies missed the measured ones by 13% in the median and were mostly too high, most of all in the magnets Fe and FeSn, at 1.7 and 2.6 times the measured."}, "notes": ["BoltzTraP2 interpolated the bands from 399 irreducible k-points. The sums over the Fermi surface are at 300 K, without spin–orbit coupling. The plasma frequency is Drude's, unscreened. All electrons are taken to have one mean free path λ, which isn't calculated. Correlations that make electrons heavier are left out."], "structure": {"cell": {"a": 4.529, "c": 10.759}, "sites": [["Sr", "2a", 0, 0, 0], ["Zr", "2c", 0, 0.5, 0.25], ["Ta", "2d", 0, 0.5, 0.75], ["Ir", "4e", 0, 0, 0.3768]], "relaxed_in": "r²SCAN", "starting_structure": "a calculated one from the Alexandria database"}, "values": {"plasma_frequency_eV": 3.11, "rms_fermi_velocity_1e5_m_per_s": 3.82, "resistivity_times_mean_free_path_1e-16_ohm_m2": 20.4, "lowest_plasma_frequency_eV": 3.05, "highest_plasma_frequency_eV": 3.24, "resistivity_times_mean_free_path_along_best_axis_1e-16_ohm_m2": 16.8, "resistivity_times_mean_free_path_along_worst_axis_1e-16_ohm_m2": 22.9}, "ground_state": {"method": "r²SCAN", "program": "dft", "energy_above_hull_meV_per_atom": 30, "magnetic_order": "none"}, "notes_on_the_results": {"notes": ["The plasma frequency is 3.05 eV in the ab plane and 3.24 along c, with a root mean square of 3.11. On their own k-mesh, these sums have 0.56 states per eV and atom at the Fermi level.", "The resistivity times λ is 22.9 × 10⁻¹⁶ Ω m² in the ab plane and 16.8 along c, with a harmonic mean of 20.4."]}, "run_times": {"this_property": ["r²SCAN single point with band energies, 4 runs (5 atoms, 400 k-points): from 25 s (bands at 66 k-points) to 56 s (bands at 320 k-points) on 4 vCPUs (Intel Xeon), summing to 2.8 min.", "r²SCAN single point with band energies (5 atoms, 400 k-points, bands at 399 k-points): 13 s on 16 vCPUs (Intel Xeon).", "BoltzTraP2, band interpolation and Boltzmann transport, 3 runs (5 atoms, 3 bands): from 4 s (399 irreducible k-points) to 5 s (180 irreducible k-points) on 4 vCPUs (AMD EPYC), summing to 14 s.", "Together these used 15 vCPU-minutes."]}}